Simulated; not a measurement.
{"formula": "RaMnAm2S5", "space_group": "I4/mcm", "property": "relaxed structure and formation energy", "method": {"name": "r²SCAN", "program": "dft", "known_error": "On compounds of Pa to Cm in our tests, with or without rVV10, it missed over 50 measured formation enthalpies by 0.07 to 0.08 eV per atom and 147 volumes by 2.2% on average."}, "notes": ["DFT took every step of the relaxation. No distortion of lower symmetry was looked for, except any that an order of spins or orbitals brings, so the crystal may be unstable against one.", "The values with spin–orbit coupling rest on a further run, with no atom moved and the spins started along c. All the others leave it out. With Pa to Cm we haven't tested the coupling's effect on the formation energy against measurement, and it can differ much between functionals and between programs.", "The hull is built from a list of measured and predicted phases of these elements, in the same method. Most of those were relaxed by a learned potential and then loosely by DFT, which in a few left the potential's cell as it was.", "In our tests the cohesive energies of 22 transition metals missed by 0.4 eV per atom on average, and a compound carries its elements' errors in proportion.", "In our tests the cohesive energies of Th to Cm missed by up to 1 eV per atom.", "The density takes Am's mass number as 243.", "The states at the Fermi level are averaged over about 0.1 eV.", "A label such as S1 counts that element's sites, in the structure's order.", "Our list of phases has no other structure of this formula, so none was compared.", "Nearly all the compounds of Am and Ra from which the hull is built are copies of like elements' compounds, so a missing competing phase is likelier than usual.", "A partly filled 5f shell has several states in r²SCAN, and a calculation can end in one that is up to 0.1 eV per atom above the lowest, with another gap and another ranking of the magnetic orders. In our tests against measurement, r²SCAN bound trivalent americium too weakly, by about 0.8 eV for each Am atom, and tetravalent by 0.4. So it can make americium divalent where it really isn't.", "The moments on americium are the spins alone, without the orbital moment. In trivalent americium, the usual kind, the orbital moment cancels the spin, so americium may really have no moment.", "Radium and americium have no stable isotopes, so this crystal is radioactive.", "r²SCAN puts the filled 5f levels of americium too high and the empty ones too low, which can close a gap, and then makes its magnetic order unreliable.", "Without a U, r²SCAN can turn an insulating sulfide or selenide with moments into a metal, as r²SCAN did GaV₄S₈ in our tests, though most such metals had no gap in HSE06 either.", "r²SCAN can give a metal moments that are too large, or that the real one lacks, and can choose the wrong order."], "values": {"formation_energy_eV_per_atom": -1.879, "energy_above_hull_meV_per_atom": 24, "cohesive_energy_eV_per_atom": 4.55, "band_gap_eV": 0.0, "states_at_fermi_level_per_eV_per_atom": 0.81, "unenhanced_sommerfeld_coefficient_mJ_per_K2_per_mol_of_atoms": 1.9, "density_g_per_cm3": 7.17, "volume_Å3_per_atom": 23.86, "magnetic_order": "ferromagnetic", "kind_of_order_is_decided_in_this_method": true, "net_moment_μB_per_formula_unit": 17.0, "formation_energy_with_spin_orbit_eV_per_atom": -1.904, "band_gap_with_spin_orbit_eV": 0.0, "states_at_fermi_level_with_spin_orbit_per_eV_per_atom": 0.87, "dimensions_of_bonding": 3, "is_polar": false, "nearest_neighbours_Å": {"Mn–S": 2.31, "Am–S": 2.78, "Ra–S": 3.41}, "neighbours": {"Ra": "10 S (8 at 3.41 and 2 at 3.45 Å)", "Mn": "4 S at 2.31 Å [MnS₄ tetrahedron, angles 91 to 119°]", "Am": "8 S (2 at 2.78, 2 at 2.95 and 4 at 3.08 Å)", "S1": "4 Am at 2.95 Å and 2 Ra at 3.45 Å", "S2": "1 Mn at 2.31 Å, 3 Am (1 at 2.78 and 2 at 3.08 Å) and 2 Ra at 3.41 Å"}, "shortest_distances_of_other_pairs_Å": {"Am–Am": 3.66, "Mn–Am": 3.91, "Ra–Mn": 3.94}, "lowest_mixture_of_other_formulas": [{"formula": "Am3S4", "space_group": "I-43d", "share_of_atoms": 0.518, "formation_energy_eV_per_atom": -2.149, "structure_is_by_analogy": true}, {"formula": "RaMnS2", "space_group": "Cmcm", "share_of_atoms": 0.296, "formation_energy_eV_per_atom": -1.748, "structure_is_by_analogy": true}, {"formula": "RaMnS3", "space_group": "P6_3/mmc", "share_of_atoms": 0.185, "formation_energy_eV_per_atom": -1.46, "structure_is_by_analogy": true}], "energy_above_that_mixture_meV_per_atom": 24}, "structure": {"cell": {"a": 7.884, "c": 13.819}, "sites": [["Ra", "4a", 0, 0, 0.25], ["Mn", "4b", 0, 0.5, 0.25], ["Am", "8h", 0.1644, 0.6644, 0], ["S", "4c", 0, 0, 0], ["S", "16l", 0.1486, 0.6486, 0.3669]], "relaxed_in": "r²SCAN", "before_relaxation": {"source": "a guess, made by putting other elements into another crystal's structure, with its cell estimated from like compounds, by learned potentials and a fit to DFT's volumes", "space_group": "I4/mcm", "cell": {"a": 7.971, "c": 13.699}, "sites": [["Ra", "4a", 0, 0, 0.25], ["Mn", "4b", 0, 0.5, 0.25], ["Am", "8h", 0.1613, 0.6613, 0], ["S", "4c", 0, 0, 0], ["S", "16l", 0.1496, 0.6496, 0.3683]]}}, "notes_on_the_results": {"notes": ["Through its 10 S, Ra shares faces with 8 Am, edges with 4 Ra and 4 Mn, and corners with 2 Ra and 8 Am. Through its 4 S, Mn shares edges with 4 Ra and 4 Am, and corners with 4 Am. Through its 8 S, Am shares faces with 4 Ra and 5 Am, edges with 2 Mn, and corners with 4 Ra, 2 Mn and 2 Am.", "The formation energy is relative to bcc Ra, antiferromagnetic δ-Mn (lower in r²SCAN than its usual form), distorted double hcp Am (antiferromagnetic in r²SCAN, unlike the real metal) and orthorhombic S₈.", "The relaxed crystal is itself among the listed phases, one built by analogy with a form of BaNd₂MnS₅."]}, "run_times": {"relaxation_and_ground_state": ["r²SCAN single point, 2 runs (18 atoms, spin-polarised): 62 s (75 k-points, light settings) and 82 s (3×3×3 k-mesh) on 4 vCPUs (Intel Xeon).", "r²SCAN single point, 18 runs (spin-polarised): from 22 s (18 atoms, 75 k-points, light settings) to 2.6 min (18 atoms, 5×5×5 k-mesh, light settings) on 16 vCPUs (Intel Xeon), summing to 24 min.", "r²SCAN relaxation, 2 runs (18 atoms, 5×5×5 k-mesh, spin-polarised): 2.2 min (7 steps) and 8.1 min (6 steps) on 16 vCPUs (Intel Xeon).", "r²SCAN single point with band energies, 2 runs (18 atoms, 200 k-points, spin-polarised): 70 s (bands at 7 k-points) and 92 s (bands at 70 k-points) on 16 vCPUs (Intel Xeon).", "r²SCAN single point with density of states (18 atoms, 75 k-points, 600-point k-mesh for the density of states, spin-polarised): 46 s on 16 vCPUs (Intel Xeon).", "r²SCAN+SOC single point with density of states (18 atoms, 75 k-points, 600-point k-mesh for the density of states): 13 min on 16 vCPUs (Intel Xeon).", "Together these used 14 vCPU-hours."]}}